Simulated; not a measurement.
{"property": "core-level binding energies and their shifts (XPS)", "surface": "bare NiSi(010), in the setting Pnma, whose b is the shortest axis", "species": "SiF2 (silicon difluoride), adsorbed whole. Its Si is bonded to 2 Si of the surface.", "structure_from": "r²SCAN+rVV10 in our DFT code relaxed it, after a search with a learned potential. It's the lowest structure found in which the adsorbate stays whole, but the search also met a lower product of a reaction. In that functional it lies at -2.78 eV from the clean slab and the free adsorbate.", "series": ["Core levels after adsorption of SiF2 on bare silicides and aluminides, changing the compound"], "slab": "The slab was cut from the bulk crystal, with 5 atomic layers. The lowest 2 are held at the bulk's places. Here its cell has 40 Ni, 41 Si and 2 F in all, on 1.13 nm², which makes 0.89 of the added species per nm². This five-layer slab takes a (1×2) distortion of up to 0.5 Å, which is calculated and not a measured one, and an adsorbate can change it. The clean face is metastable, as a rearranged form of a slab of 80 atoms lies about 0.1 eV lower in r²SCAN+rVV10.", "definition": "A binding energy is the energy that takes one electron out of that atom's core shell, with the other electrons relaxed and the nuclei held, as in the main line of an X-ray photoelectron spectrum (XPS). It counts from the Fermi level. For a shift from a gas, the clean face's work function is added. A shift is this line less the other, so that a positive one is a higher binding energy. Its initial-state part is the change in the depth of the shell's Kohn–Sham level without a hole, and its final-state part is the rest, which is negative where the hole is better screened. Satellites, multiplets and vibrations are left out.", "method": "Plane-wave PAW DFT in VASP 6.6.1, in r²SCAN, RPBE and PBEsol, all on that one structure, with a cutoff of 450 eV, real-space projectors, Gaussian smearing of 0.15 eV, a shifted 3×3 mesh, and the Coulomb kernel cut off across the vacuum. The PAW files are Ni, Si_GW and F. Each energy is the difference of two self-consistent total energies, with and without the hole (ΔSCF). The hole is spherical and has no spin, and the rest of the core is frozen. The runs have no spin. The electron goes to the Fermi level. Our own classical correction, for a charge and its mirror image with the calculated dipole, takes out the repulsion of the hole's periodic images. Charges are Bader's, from critic2, and count the hole's own. They're only a rough guide to a shift, since a hole makes its atom's basin swell, and the border between two atoms of one element moves easily. So a species' gain of Bader electrons overstates what the hole draws from the slab, most of all where its atom is bonded to the surface. A bond here is a distance within about 0.4 Å of the sum of two covalent radii.", "scale": "The calculation gives only differences, so each functional is made to match one measured line of each element, which no shift depends on: Si 2p3/2 at 107.1 eV in SiH4 gas (our estimate from the 107.3 eV that Ozaki et al., 2016 give for Si 2p, which we take for the doublet's centre); F 1s at 694.31 eV in HF gas (as given by Beach, 1985); Ni 2p3/2 at 852.8 eV from the Fermi level in NiAl (as given by Hsu et al., 1988).", "known_errors": "Our lab check was on faces of metals, clean and with atoms or small molecules. r²SCAN missed 19 measured shifts of the substrate's own top atoms by 0.07 eV on average, or 20% of their mean size (RPBE by 0.06 eV and PBEsol by 0.06 eV), and by 0.1 at most, and had the right sign in 15 of the 15 of 0.2 eV or more. It missed 34 binding energies by 0.20 eV on average, or 0.05% (RPBE by 0.26 eV and PBEsol by 0.27 eV), and by 0.7 at most. In a change of those from one species or surface to another it missed by 0.29 eV, or 23% of the changes' mean size. That met our own marks. It had no case like this one, with such a species on this sort of substrate, so these values' errors may be larger. The scale of Ni is set in a metallic crystal, and carries over to other materials less well. On such scales r²SCAN's binding energies of gases were off from measurements by -0.1 to +0.1 eV for Sn, -1.2 to -0.3 eV for Ti, -1.1 to -0.3 eV for Cr, +0.3 to +0.4 eV for Fe and +0.2 to +0.9 eV for Co (at most 0.3%), and no other element was tested. A distance between such a line and another element's has that error too, and shifts between like compounds should be surer. On the molecules by which we chose the PAW files, r²SCAN's shifts differed on average from those of all-electron PySCF, whose whole core relaxes, by 0.18 eV for Si (7%; 6 molecules; 0.11 eV in the final-state part alone), 0.03 eV for F (3%; 8 molecules; 0.01 eV in the final-state part alone) and 0.08 eV for Ni (8%; 3 molecules; 0.23 eV in the final-state part alone). In tests on Al, Cu or Ru, a line moved by 0.02 eV on average and 0.07 at most with the holes twice as far apart, at the same coverage (6 holes, in PBEsol); by 0.01 eV on average and 0.02 at most with a finer k-mesh (6 holes, in PBEsol); by 0.04 eV on average and 0.14 at most with a cutoff of 600 eV and exact projectors (6 holes, in r²SCAN). At the top of a tall species the holes' distance moved one by 0.11 eV. No thicker slab of a metal was tested. No shift of a surface species from a free molecule was checked against measurements, and such a one also has the error of the face's vacuum level. The lines are for this coverage, and include the field of the species in the other cells. In three PBEsol tests outside metals, a quarter of the coverage moved a line by 0.14 to 0.37 eV, or 14 to 27% of the species' change to the vacuum level. A line also depends on its structure: bonds 0.02 Å shorter moved one molecule's Hf 4f by 0.22 eV.", "substrate": {"about": "Its own lines are of a hole in a supercell of 96 atoms of the bulk crystal, at the slab's calculated lattice. The scales' crystals have lattices of their own, so even a pure metal's line can differ a little from the one that sets its scale.", "binding_energy_eV": {"Ni 2p3/2": {"r²SCAN": 853.74, "RPBE": 853.68, "PBEsol": 853.66}, "Si 2p3/2": {"r²SCAN": 99.57, "RPBE": 99.68, "PBEsol": 99.77}}, "clean_face's_work_function_eV": {"r²SCAN": 4.72, "RPBE": 4.54, "PBEsol": 4.73}, "work_function_with_the_species_in_r²SCAN_eV": 5.15}, "lines": [{"line": "Si 2p3/2", "atom": "Si1", "which_is": "Si in SiF2, bonded to 2 F, and to 2 Si of the surface", "atoms_like_it_with_itself": 1, "bond_lengths_ang": {"F": [1.59, 1.6], "surface Si": [2.36, 2.38]}, "height_over_the_clean_face's_outermost_heavy_atom_ang": 1.7, "binding_energy_eV": {"r²SCAN": 101.01, "RPBE": 100.96, "PBEsol": 100.99}, "shifts": [{"from": "the substrate's own line", "eV": {"r²SCAN": 1.44, "RPBE": 1.29, "PBEsol": 1.23}, "initial-state_part_in_r²SCAN_eV": 0.64, "final-state_part_in_r²SCAN_eV": 0.8}, {"from": "free SiF2's Si bonded to 2 F", "eV": {"r²SCAN": -4.48, "RPBE": -4.54, "PBEsol": -4.47}, "initial-state_part_in_r²SCAN_eV": -0.22, "final-state_part_in_r²SCAN_eV": -4.26}], "in_r²SCAN": {"bader_charge_without_and_with_the_hole_e": [1.59, 0.91], "species'_gain_of_bader_electrons_with_the_hole": 1.52, "correction_for_the_hole's_images_already_included_eV": -0.01}}, {"line": "F 1s", "atom": "F2", "which_is": "F in SiF2, bonded to Si", "atoms_like_it_with_itself": 2, "bond_lengths_ang": {"Si": [1.6]}, "height_over_the_clean_face's_outermost_heavy_atom_ang": 2.7, "binding_energy_eV": {"r²SCAN": 685.64, "RPBE": 685.56, "PBEsol": 685.6}, "shifts": [{"from": "free SiF2's F bonded to Si", "eV": {"r²SCAN": -2.86, "RPBE": -2.95, "PBEsol": -2.88}, "initial-state_part_in_r²SCAN_eV": -0.35, "final-state_part_in_r²SCAN_eV": -2.51}], "in_r²SCAN": {"bader_charge_without_and_with_the_hole_e": [-0.85, -0.07], "species'_gain_of_bader_electrons_with_the_hole": 0.98, "correction_for_the_hole's_images_already_included_eV": -0.07}}, {"line": "Si 2p3/2", "atom": "Si3", "which_is": "surface Si bonded to 4 Ni and Si, and to Si of the species", "atoms_like_it_with_itself": 2, "bond_lengths_ang": {"Ni": [2.28, 2.43, 2.43, 2.48], "Si": [2.46], "species Si": [2.38]}, "height_over_the_clean_face's_outermost_heavy_atom_ang": 0.2, "binding_energy_eV": {"r²SCAN": 99.01, "RPBE": 99.13, "PBEsol": 99.26}, "shifts": [{"from": "the substrate's own line", "eV": {"r²SCAN": -0.56, "RPBE": -0.55, "PBEsol": -0.5}, "initial-state_part_in_r²SCAN_eV": -0.55, "final-state_part_in_r²SCAN_eV": -0.01}], "in_r²SCAN": {"bader_charge_without_and_with_the_hole_e": [0.22, -0.78], "correction_for_the_hole's_images_already_included_eV": 0.0}}], "agreement_of_the_functionals": {"shifts_whose_sign_they_agree_on": 4, "shifts_whose_sign_they_disagree_on": 0, "their_mean_span": "0.11 eV, or 5% of the shifts' mean size"}, "clean_face's_top_atoms'_binding_energies_in_r²SCAN_eV": ["Si bonded to 4 Ni and Si, 0.0 Å deep: 98.99", "Si bonded to 5 Ni, 0.0 Å deep: 99.49", "Si bonded to 6 Ni and Si, 1.7 Å deep: 99.35"], "structure": {"about": "In Å, with z along the outward normal. The atoms with lines are numbered, and the rest of the species and the slab's nearest atoms follow.", "cell_ang": [[10.179, 0.0, 0.0], [0.0, 11.095, 0.0], [0.0, 0.0, 20.0]], "atoms": ["Si1 0.00 0.00 0.00", "F2 -0.90 -0.93 0.94", "Si3 -1.32 1.23 -1.55", "F 0.85 0.91 1.00", "Ni -3.05 2.71 -1.72", "Si 1.11 -1.34 -1.59", "Ni -2.95 0.23 -3.06", "Ni -0.53 3.51 -1.81", "Si 0.42 1.85 -3.17", "Ni -0.42 -0.37 -3.22", "Si -2.10 3.72 -3.41", "Ni -0.56 -2.87 -1.72", "Si -1.37 0.79 -4.94", "Ni 1.96 2.71 -1.76"]}, "run_times": ["the ground state of a slab in VASP, in PBEsol and then RPBE and then r²SCAN (83 atoms): 933 s on 16 vCPUs (AMD EPYC).", "a core hole of a slab in VASP, in PBEsol and then RPBE and then r²SCAN, 3 runs (83 atoms): 1,214 to 2,355 s each on 16 vCPUs (AMD EPYC, Intel Xeon)."]}